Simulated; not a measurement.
{"formula": "Ag2FeO4", "space_group": "Fddd", "property": "plasma frequency and Fermi velocity", "method": {"name": "r²SCAN+U (U = 2.5 eV on Fe)", "program": "The DFT code and BoltzTraP2 26.3.1", "known_error": "In our tests on 28 metals, its plasma frequencies missed the measured ones by 13% in the median and were mostly too high, most of all in the magnets Fe and FeSn, at 1.7 and 2.6 times the measured."}, "notes": ["BoltzTraP2 interpolated the bands from 3900 irreducible k-points. The sums over the Fermi surface are at 300 K, without spin–orbit coupling. The plasma frequency is Drude's, unscreened. All electrons are taken to have one mean free path λ, which isn't calculated. Correlations that make electrons heavier are left out.", "These figures depend on the U, and this method can leave a real Mott insulator metallic.", "These are the figures of the magnetic order that is given, and can change much with that order.", "The remaining notes are on the crystal's structure and ground state.", "r²SCAN+U can choose the wrong magnetic order, or give one to a crystal that really has none."], "caution": "Some of these results are doubtful; see the notes after them.", "values": {"plasma_frequency_eV": 0.96, "rms_fermi_velocity_1e5_m_per_s": 1.56, "resistivity_times_mean_free_path_1e-16_ohm_m2": 93.3, "lowest_plasma_frequency_eV": 0.64, "highest_plasma_frequency_eV": 1.34, "resistivity_times_mean_free_path_along_best_axis_1e-16_ohm_m2": 50.1, "resistivity_times_mean_free_path_along_worst_axis_1e-16_ohm_m2": 197, "spin_polarisation_of_current_percent": -99}, "structure": {"origin_choice": 2, "cell": {"a": 6.029, "b": 10.735, "c": 11.449}, "sites": [["Ag", "16f", 0.125, 0.4853, 0.125], ["Fe", "8a", 0.125, 0.125, 0.125], ["O", "32h", 0.0547, 0.2591, 0.4504]], "relaxed_in": "r²SCAN+U (U = 2.5 eV on Fe)", "starting_structure": "a calculated one from the Open Quantum Materials Database"}, "ground_state": {"method": "r²SCAN+U", "program": "dft", "energy_above_hull_meV_per_atom": 156, "magnetic_order": "ferromagnetic"}, "notes_on_the_results": {"notes": ["The plasma frequency is 1.34 eV along c, 0.73 along b and 0.64 along a, with a root mean square of 0.96.", "The resistivity times λ is 50.1 × 10⁻¹⁶ Ω m² along c, 141 along b and 197 along a, with a harmonic mean of 93.3.", "The mean plasma frequency is 0.06 eV for the majority spin and 0.95 eV for the minority spin, which add in squares. In these sums the two spins have 0.00 and 0.19 states per eV and atom. With one relaxation time, the current's spin polarisation is 99%, in favour of the minority spin.", "In this method it has few carriers, whose number rests on a slight overlap of the bands, so these figures are only rough.", "The remaining notes are on the crystal's structure and ground state.", "The crystal comes out as a metal with its U, which suits insulators: a U favours moments, and an order of charges or orbitals that would open a gap can be missed."]}, "run_times": {"this_property": ["r²SCAN+U single point with band energies, 20 runs (14 atoms, 8×8×8 k-mesh, spin-polarised): from 26 s (bands at 200 k-points) to 44 s (bands at 320 k-points) on 16 vCPUs (AMD EPYC), summing to 12 min.", "BoltzTraP2, band interpolation and Boltzmann transport, 4 runs (14 atoms, 8 bands): from 4 s (95 irreducible k-points) to 10 s (1,323 irreducible k-points) on 4 vCPUs (AMD EPYC), summing to 23 s.", "BoltzTraP2, band interpolation and Boltzmann transport (14 atoms, 8 bands, 3,900 irreducible k-points): 71 s on 32 vCPUs (AMD EPYC).", "Together these used 3.7 vCPU-hours."]}}